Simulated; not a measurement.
{"fragment": "H", "formula": "H", "covered_by": "F*, 8 in the cell, or 5.1 a nm²", "face": "IrSi(011)", "about": "Part of a network of reactions for the thermal atomic layer deposition of IrSi on itself. The slab was cut from the crystal at rev-vdW-DF2's lattice (a = 5.556, b = 3.295, c = 6.265 Å), and is 7.4 Å thick, with its lowest 50% of atoms held and Si outermost. In rev-vdW-DF2 it had the lowest surface energy, by only 1 to 3%, of 38 endings of 9 low-index faces that aren't polar, each in its smallest cell, at chemical potentials midway between those of the film's equilibria with its two neighbouring solids. In rev-vdW-DF2's tests of this slab with Cl, CO and an adatom, a finer k-mesh than the energies' moved an energy of adsorption by up to 0.03 eV (1.6%), and more held layers by 0.07 eV (4.1%), where the percentages are of those energies' mean size.", "method": "Plane-wave PAW DFT in our DFT code. rev-vdW-DF2 made the structures and vibrations, from starts that learned potentials proposed, and r²SCAN+rVV10, optB88-vdW and RPBE are single points on those structures. optB88-vdW is close kin to rev-vdW-DF2, so their agreement shows little. RPBE has no dispersion, so it binds large fragments too weakly, to the slab and to each other. A star marks what is adsorbed. Energies are electronic, with no zero-point energy unless they say so. PET-MAD ran with D3 dispersion. The slab is Ir48Si48, with its lowest 48 atoms held, in a cell of 1.57 nm² by 22.5 Å, with a dipole correction. Its k-mesh is 2×2 shifted for structures and 2×2 shifted for energies, which are extrapolated from a Gaussian smearing of 0.2 eV. Each energy had a search for lower electronic states. rev-vdW-DF2's also tested for a magnet, and the other methods have spin only where it found one. In a bond or a structure the slab's atoms are marked (s) and the layer's (l), and z is from the slab's highest atom under the layer alone. Atoms count as bonded within 1.22 times the sum of their covalent radii plus 0.1 Å, and hollows of different stacking aren't told apart. Wavenumbers are with the slab held still, so by the reduced mass the stretch of a bond to one of its atoms is too low, by up to about half where that atom is much the lighter. The layer is held still too, so the stretch of a heavy atom's bond to one of its light atoms can be several times too low. The layer's copies are spectators, and whatever the equation names is added to them. Every structure has that same count, which stay whole on the slab but are arranged anew, and its energy is taken against the layer alone, as its own search arranged it, which needn't be the lowest way. What is added can squeeze the spectators into the rest of a small cell, which can cost more than on a wide face at this coverage. Only a metal atom that is added, bare or in a complex, may bond to spectators, and not if one of its ligands is their like. Any other bond to one counts as another species, and so as another step. Whether such a layer would form, or last at a process's temperature, isn't tested here.", "the_layer_alone_in_rev-vdW-DF2": {"copies_by_their_bonds": {"F to 1 Si": 8}}, "known_errors": ["Against 9 binding energies of H, O and small molecules on Ru, Rh and Ir, derived from measurements, the mean absolute error was 0.33 eV (29% of the mean size) in rev-vdW-DF2, 0.49 (43%) in r²SCAN+rVV10, 0.33 (29%) in optB88-vdW and 0.29 (25%) in RPBE. In rev-vdW-DF2, all of them were too strong. RPBE's error is mostly that of NH₃ and two alkanes, which it binds too weakly or not at all. In rev-vdW-DF2, 7 differences between them of over 0.2 eV (0.61 on average) were 25% off, and 100% had the right sign. So rev-vdW-DF2 missed our pass mark (0.2 eV and 25%, with differences under 50% off and 85% right in sign). Trends between faces are barely tested. No measured case had a halogen, a precursor or a large ligand, or was on Mo or a compound.", "That check is of clean faces. Among spectators only two values were checked, water's binding among O on Ru and CO's barrier to burning among O on Rh (with 0.44 of a layer, against the measured 0.5), and the mean absolute error was 0.18 eV (20% of the mean size) in rev-vdW-DF2, 0.33 (37%) in r²SCAN+rVV10, 0.18 (21%) in optB88-vdW and 0.27 (30%) in RPBE. These are too few for a pass.", "A lower arrangement may exist. A fragment that is no step's reactant has seldom had such a start.", "Of 161 random states and tops on covered faces, a search twice as long from another seed found one lower by over 0.1 eV for 29 (18%), by 1.12 eV at most, and only a higher one for 25. It found one for 1 of the 2 that had none.", "In 14 random cases with no spin in the narrower cells, VASP's r²SCAN+rVV10 gave the saddles' heights over their two ends within 0.008 eV of this program's on average (1.0% of their mean size), and 0.04 eV at worst."], "search": "The learned potential PET-MAD relaxed 64 starts, and then 32 changes to the lowest. Some were set aside, as it bonded to a spectator (4 starts). Another learned potential relaxed the lowest again. DFT relaxed 2 of the proposed structures.", "reaction": "0.5 H2(g) → H*", "its_energy_eV": {"covered": {"rev-vdW-DF2": -0.59, "r²SCAN+rVV10": -0.76, "optB88-vdW": -0.52, "RPBE": -0.44, "range": "0.32 eV, 55% of their mean size (0.24 eV without RPBE)", "signs": "agree"}, "clean": {"rev-vdW-DF2": -0.36, "r²SCAN+rVV10": -0.53, "optB88-vdW": -0.29, "RPBE": -0.23}}, "rise_from_the_clean_face_eV": {"rev-vdW-DF2": -0.23, "r²SCAN+rVV10": -0.23, "optB88-vdW": -0.24, "RPBE": -0.21, "range": "0.03 eV, 13% of their mean size (0.01 eV without RPBE)", "signs": "agree"}, "in_rev-vdW-DF2": {"bonded": "H to 1 Ir", "bonded_on_the_clean_face": "H to 1 Ir", "bonds_to_the_slab_Å": {"H1–Ir(s)": [1.6]}, "bader_charge_e": -0.03, "work_function_eV": {"the_layer_alone": 6.68, "with_it": 6.65}, "wavenumbers_cm-1": "544 570 2132", "to_the_nearest_spectators_Å": ["H1–F(l) 2.64", "H1–F(l) 2.87", "H1–F(l) 3.81"], "structure_Å": "H1 0.00 0.00 0.55; Ir(s) -0.32 0.13 -1.01; F(l) -2.18 -1.06 1.60; F(l) -1.03 2.47 1.57; F(l) 3.63 -0.49 1.60"}, "run_times": ["a search for a fragment's layers with the learned potential PET-MAD (120 atoms): 2,787 s on 16 vCPUs (AMD EPYC).", "anneals by molecular dynamics, and relaxations with a learned potential, and not DFT (104 atoms): 129 s on one shared H100.", "relaxations with a learned potential, and not DFT, 2 runs (104 to 105 atoms): 1 to 2 s each on one shared H100.", "rev-vdW-DF2 relaxation of a slab in our DFT code, 3 runs (104 to 105 atoms): 65 to 118 s each on 16 vCPUs (AMD EPYC).", "rev-vdW-DF2 single point on a slab in our DFT code, with a search for lower electronic states, 3 runs (104 to 105 atoms): 74 to 324 s each on 16 vCPUs (AMD EPYC, Intel Xeon).", "a search for a fragment's poses with the learned potential PET-MAD (97 atoms): 49 s on 16 vCPUs (AMD EPYC).", "a search for a fragment's poses among spectators with the learned potential PET-MAD (105 atoms): 215 s on 16 vCPUs (AMD EPYC).", "r²SCAN+rVV10 single point on a slab in our DFT code, with a search for lower electronic states, 2 runs (104 to 105 atoms): 170 to 225 s each on 16 vCPUs (AMD EPYC, Intel Xeon).", "optB88-vdW single point on a slab in our DFT code, with a search for lower electronic states, 2 runs (104 to 105 atoms): 36 to 47 s each on 16 vCPUs (AMD EPYC).", "RPBE single point on a slab in our DFT code, with a search for lower electronic states, 2 runs (104 to 105 atoms): 26 to 49 s each on 16 vCPUs (AMD EPYC).", "rev-vdW-DF2 force constants of an adsorbate by finite differences in our DFT code (105 atoms): 201 s on 16 vCPUs (Intel Xeon)."]}